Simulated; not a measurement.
{"property": "the formation energy of a kink in a step, from a kinked vicinal face", "crystal": "fcc Co", "terrace": "(111)", "step": "the A step (close-packed, with a square microfacet)", "kinked_faces": "(659)", "series": ["Kinks in the A step (close-packed, with a square microfacet) on fcc Co(111), by the kinks' spacing", "Kinks every 3.5 periods in the A step (close-packed, with a square microfacet) between the (111) terraces of fcc crystals, by the crystal"], "method": "Plane-wave PAW DFT in VASP 6.6.1, in r²SCAN+rVV10, PBEsol, RPBE and LDA, with the dataset Co (made for PBE), a cutoff of 400 eV and 0.3 eV of first-order Methfessel–Paxton smearing, from which the energies are extrapolated to none. In rVV10, b is 11.95. PBEsol relaxed the atoms, keeping their symmetry, until no force passed 0.009 eV/Å, with rough real-space projectors and at least 12 k-points in the whole zone. Each method's energy is a single point on that structure, stretched to the method's own bulk lattice, on at least 54 k-points in PBEsol and as dense a mesh in the others. Each slab's energy includes a small correction for the truncation of its Ewald sum. The runs began ferromagnetic, with collinear spins. There is no spin–orbit, zero-point or thermal term. No reconstruction was tried, though some real faces and edges have one.", "definitions": "At a kink a step moves sideways by one row of atoms. Its energy is that of a vicinal face with regularly kinked steps, less that of its terraces, from flat slabs, and less that of the same length of straight step, from a vicinal face with nearly the same terraces' width and thickness. It includes the kinks' interaction at this spacing. The distance between thermal kinks is an estimate for independent single kinks with no vibrational entropy: a × (1 + exp(ε/kT)/2), where a is the spacing of the edge's atoms and ε is the kink's energy. Each slab was cut from the bulk crystal with a centre of inversion, so that its two faces are alike, and no atom is held. Lengths are in Å, and atoms are listed from the outermost in. Neighbours are those within 2.94 Å as cut. An atom's move and the mean change in its distances to them are from the slab as cut. Its d centre is the mean energy of its filled d states, relative to the Fermi level. Its moment is that within its PAW sphere.", "kink_energy_meV": {"r²SCAN+rVV10": 203, "PBEsol": 182, "RPBE": 147, "LDA": 185}, "changes_in_PBEsol's_kink_energy_in_numerical_checks": {"slabs about 9.5 Å thick in place of 12.5": "+14 meV (7%)", "a k-mesh about 1.25 times as coarse each way": "-1 meV (1%)"}, "mean_distance_between_thermal_kinks_nm": {"25 °C": {"r²SCAN+rVV10": 330.0, "PBEsol": 150.0, "RPBE": 37.0, "LDA": 170.0}, "200 °C": {"r²SCAN+rVV10": 18.0, "PBEsol": 11.0, "RPBE": 4.7, "LDA": 12.0}, "400 °C": {"r²SCAN+rVV10": 4.3, "PBEsol": 3.1, "RPBE": 1.8, "LDA": 3.2}}, "straight_step's_energy_at_this_thickness_meV_per_period": {"r²SCAN+rVV10": 425, "PBEsol": 525, "RPBE": 422, "LDA": 564}, "in_PBEsol": {"kinked_slabs": [{"kinks'_spacing_ang": 8.6, "terraces'_mean_width_ang": 8.1, "missing_neighbours_per_kink_beyond_the_straight_step's": 1.0, "fall_in_the_kink's_energy_by_relaxation_meV": 29, "face": "(659)", "atoms": {"Co": 83}, "thickness_in_the_terrace's_layers": 6.2, "cell_ang": [[8.827, 0.0, 0.0], [0.679, 8.091, 0.0], [0.0, 0.0, 23.9]], "upper_face's_atoms_that_lack_neighbours": ["Co at 7.13 7.12 17.78; 6 neighbours; moved by +0.01 -0.06 -0.13; bonds -2.9%; d centre -2.04 eV; 1.88 μB", "Co at 0.66 6.57 17.64; 7 neighbours; moved by -0.01 -0.04 -0.12; bonds -2.2%; d centre -2.03 eV; 1.81 μB", "Co at 3.06 6.02 17.51; 7 neighbours; moved by +0.00 -0.02 -0.11; bonds -1.8%; d centre -2.02 eV; 1.82 μB", "Co at 5.44 5.47 17.39; 8 neighbours; moved by +0.01 +0.00 -0.08; bonds -1.4%; d centre -2.02 eV; 1.73 μB", "Co at 7.81 4.90 17.25; 9 neighbours; moved by +0.00 +0.00 -0.07; bonds -1.4%; d centre -2.11 eV; 1.69 μB", "Co at 1.36 4.34 17.11; 9 neighbours; moved by +0.00 +0.01 -0.07; bonds -1.2%; d centre -2.09 eV; 1.69 μB", "Co at 3.73 3.77 16.97; 9 neighbours; moved by -0.01 +0.00 -0.06; bonds -1.1%; d centre -2.08 eV; 1.70 μB", "Co at 6.11 3.20 16.85; 9 neighbours; moved by +0.00 +0.01 -0.04; bonds -0.8%; d centre -2.08 eV; 1.71 μB", "Co at 8.49 2.63 16.71; 9 neighbours; moved by +0.00 +0.00 -0.04; bonds -0.8%; d centre -2.09 eV; 1.71 μB", "Co at 2.04 2.06 16.56; 9 neighbours; moved by +0.00 +0.01 -0.04; bonds -0.9%; d centre -2.10 eV; 1.72 μB", "Co at 4.42 1.49 16.43; 9 neighbours; moved by +0.00 +0.01 -0.02; bonds -0.7%; d centre -2.10 eV; 1.73 μB", "Co at 6.79 0.92 16.34; 10 neighbours; moved by +0.00 +0.01 +0.03; bonds -0.2%; d centre -2.12 eV; 1.67 μB", "Co at 0.34 0.35 16.22; 10 neighbours; moved by +0.00 +0.00 +0.05; bonds +0.0%; d centre -2.15 eV; 1.70 μB", "Co at 3.39 7.88 16.06; 10 neighbours; moved by +0.00 +0.01 +0.05; bonds -0.1%; d centre -2.16 eV; 1.70 μB", "Co at 5.75 7.31 15.91; 11 neighbours; moved by -0.02 +0.02 +0.04; bonds -0.4%; d centre -2.28 eV; 1.66 μB"]}], "straight_slab": {"terraces'_width_ang": 7.8, "face": "(335)", "atoms": {"Co": 23}, "thickness_in_the_terrace's_layers": 6.3, "cell_ang": [[2.448, 0.0, 0.0], [1.224, 8.027, 0.0], [0.0, 0.0, 23.6]], "upper_face's_atoms_that_lack_neighbours": ["Co at 1.22 6.51 17.50; 7 neighbours; moved by +0.00 -0.02 -0.11; bonds -1.9%; d centre -2.02 eV; 1.82 μB", "Co at 2.45 4.49 17.02; 9 neighbours; moved by +0.00 +0.01 -0.06; bonds -1.2%; d centre -2.08 eV; 1.69 μB", "Co at 1.22 2.44 16.51; 9 neighbours; moved by +0.00 +0.01 -0.04; bonds -0.8%; d centre -2.09 eV; 1.72 μB", "Co at 2.45 0.38 16.07; 10 neighbours; moved by +0.00 +0.01 +0.04; bonds -0.1%; d centre -2.15 eV; 1.70 μB"]}}, "bulk_lattices_ang": {"r²SCAN+rVV10": {"a": 3.503}, "PBEsol": {"a": 3.462}, "RPBE": {"a": 3.552}, "LDA": {"a": 3.426}}, "bulk_moments_muB": {"r²SCAN+rVV10": 1.88, "PBEsol": 1.62, "RPBE": 1.7, "LDA": 1.53}, "run_times": ["r²SCAN+rVV10 fit of a bulk lattice, in VASP (1 atoms): 258 s on 16 vCPUs (AMD EPYC).", "PBEsol fit of a bulk lattice, in VASP (1 atoms): 46 s on 16 vCPUs (Intel Xeon).", "RPBE fit of a bulk lattice, in VASP (1 atoms): 104 s on 16 vCPUs (AMD EPYC).", "LDA fit of a bulk lattice, in VASP (1 atoms): 99 s on 16 vCPUs (AMD EPYC).", "PBEsol relaxation of a slab, in VASP, 12 runs (4 to 23 atoms): 166 to 1,225 s each on 16 vCPUs (AMD EPYC, Intel Xeon).", "r²SCAN+rVV10 single point of a slab, in VASP, 11 runs (4 to 23 atoms): 410 to 3,981 s each on 16 vCPUs (AMD EPYC, Intel Xeon).", "PBEsol relaxation of a slab, in VASP, 2 runs (63 to 83 atoms): 3,130 to 5,580 s each on 32 vCPUs (AMD EPYC).", "r²SCAN+rVV10 single point of a slab, in VASP (83 atoms): 38,776 s on 32 vCPUs (AMD EPYC).", "PBEsol single point of a slab, in VASP, 13 runs (4 to 23 atoms): 155 to 1,840 s each on 16 vCPUs (AMD EPYC, Intel Xeon).", "PBEsol single point of a slab, in VASP, 3 runs (63 to 83 atoms): 10,434 to 24,213 s each on 32 vCPUs (AMD EPYC).", "RPBE single point of a slab, in VASP, 11 runs (4 to 23 atoms): 95 to 1,954 s each on 16 vCPUs (AMD EPYC, Intel Xeon).", "RPBE single point of a slab, in VASP (83 atoms): 28,517 s on 32 vCPUs (AMD EPYC).", "LDA single point of a slab, in VASP, 11 runs (4 to 23 atoms): 125 to 1,860 s each on 16 vCPUs (AMD EPYC, Intel Xeon).", "LDA single point of a slab, in VASP (83 atoms): 16,304 s on 32 vCPUs (AMD EPYC)."]}